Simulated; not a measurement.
{"formula": "Ca2MgAu4Al3", "space_group": "P-4m2", "property": "electric field gradients and quadrupole couplings", "method": {"name": "r²SCAN", "program": "dft", "known_error": "These runs use's own PAW data, which differ from the ground state's."}, "notes": ["The gradients are for atoms at rest. Vzz is the tensor's principal value of largest size. A coupling is the size of eQVzz/h, for the isotope's tabulated quadrupole moment Q (Stone, IAEA, INDC(NDS)-0833, 2021). A site's number counts its element's sites in the structure's order.", "Spin–orbit coupling is left out, which can move the gradients at and beside Au. In our tests it moved some heavy elements' by next to nothing, and Bi's in Bi₂Se₃ by over half.", "At Ca, Mg, Al1 and Al2, a coarser mesh of k-points may change the gradient by up to a quarter, or by 0.04 × 10²¹ V/m² where it is small."], "caution": "Some of these results are doubtful; see the notes after them.", "structure": {"cell": {"a": 4.428, "c": 10.564}, "sites": [["Ca", "2g", 0, 0.5, 0.2592], ["Mg", "1a", 0, 0, 0], ["Au", "1c", 0.5, 0.5, 0.5], ["Au", "1d", 0, 0, 0.5], ["Au", "2g", 0, 0.5, 0.8608], ["Al", "1b", 0.5, 0.5, 0], ["Al", "2g", 0, 0.5, 0.6245]], "relaxed_in": "r²SCAN", "starting_structure": "a calculated one from the Alexandria database"}, "values": {"sites": {"Ca": {"Vzz_1e21_V_per_m2": 0.82, "asymmetry": 0.11, "isotope": "43Ca", "quadrupole_coupling_size_MHz": 0.811, "highest_NQR_line_MHz": 0.174}, "Mg": {"Vzz_1e21_V_per_m2": 0.7, "asymmetry": 0.0, "isotope": "25Mg", "quadrupole_coupling_size_MHz": 3.35, "highest_NQR_line_MHz": 1.01}, "Au1": {"Vzz_1e21_V_per_m2": 1.82, "asymmetry": 0.0, "Vzz_axis": "along c", "isotope": "197Au", "quadrupole_coupling_size_MHz": 24.0, "highest_NQR_line_MHz": 12.0}, "Au2": {"Vzz_1e21_V_per_m2": 4.36, "asymmetry": 0.0, "Vzz_axis": "along c", "isotope": "197Au", "quadrupole_coupling_size_MHz": 57.6, "highest_NQR_line_MHz": 28.8}, "Au3": {"Vzz_1e21_V_per_m2": 16.0, "asymmetry": 0.18, "Vzz_axis": "at right angles to c", "isotope": "197Au", "quadrupole_coupling_size_MHz": 211, "highest_NQR_line_MHz": 106}, "Al1": {"Vzz_1e21_V_per_m2": 0.13, "asymmetry": 0.0, "isotope": "27Al", "quadrupole_coupling_size_MHz": 0.449, "highest_NQR_line_MHz": 0.135}, "Al2": {"Vzz_1e21_V_per_m2": -0.47, "asymmetry": 0.39, "isotope": "27Al", "quadrupole_coupling_size_MHz": 1.65, "highest_NQR_line_MHz": 0.481}}}, "ground_state": {"method": "r²SCAN", "program": "dft", "energy_above_hull_meV_per_atom": 28, "magnetic_order": "none"}, "notes_on_the_results": {"notes": ["At Au1, a coarser mesh of k-points changes the gradient by 24%.", "By Löwdin's projections in the DFT code, Au1's d orbitals hold 9.62 electrons, and dxy + dx²−y² − (dxz + dyz)/2 − dz² is 0.00, with z along the axis of Vzz; Au2's d orbitals hold 9.62 electrons, and dxy + dx²−y² − (dxz + dyz)/2 − dz² is 0.00, with z along the axis of Vzz; Au3's d orbitals hold 9.66 electrons, and dxy + dx²−y² − (dxz + dyz)/2 − dz² is −0.05, with z along the axis of Vzz. These counts move charge from anions to cations, so they compare only between sites with like neighbours, and to about 0.03 electron. A positive imbalance makes Vzz more positive, but uneven p orbitals, which aren't counted, often outweigh it.", "The gradient at Au1, Au2 and Au3 is less sure than the known error says. Those of linear gold(I) were 11 to 38% too small, and those of square-planar gold(III) up to 1.9 mm/s off, most of all where the measured one is near zero."]}, "run_times": {"this_property": ["r²SCAN single point with electric field gradients (10 atoms, 1,960 k-points): 3.3 min on 4 vCPUs (Intel Xeon).", "r²SCAN single point with electric field gradients on a coarser k-mesh as a check (10 atoms, 968 k-points): 82 s on 4 vCPUs (Intel Xeon).", "r²SCAN single point (10 atoms, 432 k-points): 40 s on 4 vCPUs (AMD EPYC).", "Together these used 21 vCPU-minutes."]}}